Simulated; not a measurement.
{"formula": "K2(PF6)Br", "space_group": "C2/m", "property": "refractive index and optical absorption", "method": {"name": "r²SCAN by independent particles, moved to HSE06's gap, without excitons, local fields, phonons or spin–orbit coupling", "program": "dft", "known_error": "In our tests on 54 crystals with direct gaps over 1.2 eV, it missed the refractive index measured below the gap by 3% on average, while Abbe numbers were about a quarter too high, and absorption near the edge was often only half the measured."}, "notes": ["The onsets rest on HSE06's gap, which is too narrow in such halides, and leave out excitons, which lower a real edge and so take back part of that error. In our tests on five, that gap lay from 1.5 eV under the measured edge of absorption to 0.3 above it.", "The remaining notes are on the crystal's structure and ground state.", "The gap of a halide in r²SCAN is typically 25 to 35% too narrow, by our tests."], "caution": "Some of these results are doubtful; see the notes after them.", "structure": {"cell": {"a": 8.801, "b": 5.051, "c": 8.719, "beta": 108.01}, "sites": [["K", "4i", 0.2461, 0, 0.7209], ["P", "2a", 0, 0, 0], ["Br", "2d", 0, 0.5, 0.5], ["F", "4i", 0.1563, 0, 0.1591], ["F", "8j", 0.0798, 0.2259, 0.9191]], "relaxed_in": "r²SCAN", "starting_structure": "a calculated one from the Alexandria database"}, "values": {"refractive_index_at_long_wavelengths": 1.46, "electronic_permittivity": 2.13, "refractive_index_at_589_nm": 1.47, "refractive_index_at_589_nm_by_polarisation": {"nearly perpendicular to the ab plane": 1.46, "at 9° from a": 1.48, "along b": 1.48}, "birefringence_at_long_wavelengths": 0.021, "birefringence_at_589_nm": 0.024, "abbe_number": 55, "onset_of_direct_absorption_at_1_per_μm_eV": 5.97, "onset_above_band_gap_eV": 0.02, "onset_of_direct_absorption_at_10_per_μm_eV": 6.45, "direct_absorption_at_589_nm_per_μm": 0, "efficiency_of_an_ideal_solar_cell_0.5_μm_thick_by_direct_absorption_percent": 0.0}, "ground_state": {"method": "r²SCAN", "program": "dft", "energy_above_hull_meV_per_atom": 22, "magnetic_order": "none"}, "notes_on_the_results": {"notes": ["Every transition is moved up by 0.61 eV, which makes the least direct gap 5.95 eV, as in HSE06. That is also its band gap.", "The transition across r²SCAN's least direct gap, at Γ, is allowed: its Kane energy 2|p|²/m is 2.82 eV, as a mean over polarisations. That is summed over the 2 transitions within about 0.03 eV of the lowest. Another strong transition lies only 0.09 eV higher, and isn't counted.", "Some polarisation reaches 1 per μm at 5.96 eV, and at 6.06 eV all of them do, a spread of 0.10 eV. The first polarisation lies along b and the last at 4° from c, 90° apart.", "Up to 13 eV, the mean ε₂, smoothed by 0.1 eV, has peaks of 1.4 at 7.8 eV, 1.7 at 9.7 eV, 2.1 at 10.7 eV and 1.0 at 12.6 eV.", "Spin–orbit coupling, which is left out, narrows the least direct gap by 0.15 eV, and may move the onsets by as much.", "The remaining notes are on the crystal's structure and ground state.", "The crystal's relaxation moved far from the starting structure."]}, "run_times": {"this_property": ["HSE06 single point with band energies (10 atoms, 30 k-points, bands at 5 k-points): 11 s on 16 vCPUs (Intel Xeon).", "r²SCAN single point with independent-particle optics (10 atoms, 98 k-points, 73 bands, k·p interpolation between the k-points): 20 s on 4 vCPUs (Intel Xeon).", "r²SCAN single point with independent-particle optics (10 atoms, 98 k-points, 1 k-point for the optics, 23 empty bands): 11 s on 4 vCPUs (Intel Xeon).", "Together these used 5.0 vCPU-minutes."]}}